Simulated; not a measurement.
{"formula": "CuFeV2O7", "space_group": "C2", "property": "magnetic ground state among collinear orders", "method": {"name": "r²SCAN+U (U = 2.5 eV on Fe and 1 eV on V)", "program": "dft", "known_error": "On oxides and halides with a U in our tests, it told rightly whether a magnet has a net moment or is an antiferromagnet in 158 of 184, missed measured ordered moments by 0.3 μB on average, and gave an order to 10 of 11 that really have none. Its competing phases and elements may have used any of our builds. Put on one zero, their energies agreed within 0.13 meV per atom in nine of ten, but about one magnetic run in fifty ended in another state."}, "notes": ["The moments are spins alone, and a site's is that within a sphere whose radius is about 0.4 of its atom's shortest bond.", "A label such as O2 counts that element's sites, in the structure's order.", "r²SCAN binds monovalent Cu in oxides too weakly against divalent Cu and the metal, by about 0.1 eV for each Cu atom in our test against measurement. So it makes Cu₂O unstable against CuO and Cu, though the real one is stable.", "In our tests on oxides, the gap in r²SCAN with a U missed measured ones by 0.5 eV on average, and was about as often too wide as too narrow."], "caution": "Some of these results are doubtful; see the notes after them.", "values": {"magnetic_order": "antiferromagnetic", "kind_of_order_is_decided_in_this_method": true, "net_moment_μB_per_formula_unit": 0.0, "site_moments_μB": {"Cu": [0.05, -0.05], "Fe": [3.94, -3.94], "O2": [0.07, -0.07], "O3": [0.07, -0.07], "O4": [0.05, -0.05]}, "list_of_orders": [{"order": "the ground state's order (spins opposed in all of the Fe–Fe pairs at 4.95 Å and all at 5.32 Å)", "energy_meV_per_magnetic_atom": -8.6}, {"order": "spins opposed in all of the Fe–Fe pairs at 4.95 Å and half at 5.32 Å", "energy_meV_per_magnetic_atom": -7.3}, {"order": "spins opposed in all of the Fe–Fe pairs at 4.95 Å and none at 5.32 Å", "energy_meV_per_magnetic_atom": -7.3}, {"order": "spins opposed in none of the Fe–Fe pairs at 4.95 Å and all at 5.32 Å", "energy_meV_per_magnetic_atom": -3.3}, {"order": "parallel spins", "energy_meV_per_magnetic_atom": 0}]}, "structure": {"cell": {"a": 6.806, "b": 8.171, "c": 4.951, "beta": 105.97}, "sites": [["Cu", "2a", 0, 0, 0], ["Fe", "2a", 0, 0.3726, 0], ["V", "4c", 0.2161, 0.7196, 0.4058], ["O", "2b", 0, 0.7921, 0.5], ["O", "4c", 0.0966, 0.1917, 0.2797], ["O", "4c", 0.158, 0.5353, 0.2584], ["O", "4c", 0.2493, 0.8609, 0.1612]], "relaxed_in": "r²SCAN+U (U = 2.5 eV on Fe and 1 eV on V)", "starting_structure": "a calculated one from the Open Quantum Materials Database"}, "ground_state": {"method": "r²SCAN+U", "program": "dft", "energy_above_hull_meV_per_atom": 12}, "notes_on_the_results": {"notes": ["By their coarse meshes of k-points, the list's energies can be several meV off.", "Spins are opposed in all of the Fe–Fe pairs at 4.95 Å and in all at 5.32 Å.", "This is the lowest state found from seven collinear starts. The list's distances and energies, per Fe, are from rougher runs with fewer k-points, on the structure relaxed from parallel spins. With the full k-points, and relaxed only where that promised a gain, this state lies 8.6 meV per Fe below parallel spins. Relaxing this order promised next to no gain, so its structure is the one to which the parallel start relaxed. The list leaves out further states, from −1.3 up."]}}